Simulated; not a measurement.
{"material": "amorphous Ge₄₄Te₅₆", "nominal_atomic_percent": {"Ge": 44.0, "Te": 56.0}, "how_its_cells_were_made": "A learned potential (a NEP) cooled 6 melts of about 100 atoms (starting temperature 1200 K) at 0.7 to 2.1 K/ps, under 0.3 GPa, and another, PET-MAD, annealed them. VASP, in r²SCAN+rVV10 without spin, then relaxed each glass's atoms and volume at 0 K. The melts were cooled under a load, which was chosen to bring six trial glasses near their measured densities. So fast a quench leaves more disorder than a real glass has, and the composition may really crystallise or unmix.", "cell": "Number 2 of 6. One cell's values scatter about the glass's.", "atoms_in_the_cell": {"Ge": 44, "Te": 56}, "structure": {"method": "A learned potential's quench, last relaxed in r²SCAN+rVV10 by our DFT code.", "cubic_cell_side_angstrom": 14.77, "positions_angstrom": {"Ge": [[13.97, 4.52, 2.97], [13.23, 5.93, 11.16], [12.32, 1.75, 3.77], [5.23, 3.1, 0.16], [5.11, 6.68, 3.84], [3.94, 1.58, 5.18], [1.87, 8.5, 12.49], [0.79, 14.71, 5.18], [5.72, 2.06, 12.73], [7.22, 10.61, 12.21], [3.49, 13.87, 5.55], [8.58, 14.75, 14.19], [11.57, 14.67, 7.4], [7.72, 14.57, 6.54], [11.66, 7.76, 4.19], [5.1, 4.95, 9.93], [7.33, 5.56, 13.06], [10.1, 2.54, 8.36], [12.17, 5.05, 6.8], [4.89, 4.63, 6.55], [7.43, 8.41, 10.78], [4.27, 0.86, 9.34], [11.49, 10.21, 1.56], [2.4, 8.26, 10.02], [6.29, 14.47, 13.3], [5.0, 8.76, 7.41], [10.08, 0.71, 3.03], [4.66, 13.29, 0.27], [12.44, 9.56, 12.41], [10.19, 6.47, 7.07], [2.7, 8.53, 6.45], [9.28, 13.45, 9.81], [13.44, 4.02, 14.65], [8.63, 12.74, 0.87], [0.02, 0.03, 9.45], [0.25, 11.72, 14.04], [13.02, 14.49, 13.0], [11.9, 2.55, 10.58], [2.26, 1.74, 1.51], [11.12, 11.78, 12.32], [5.96, 9.77, 1.42], [14.61, 8.65, 1.66], [0.55, 14.64, 1.33], [7.26, 7.81, 4.51]], "Te": [[2.35, 13.7, 9.62], [2.78, 3.98, 0.21], [9.04, 1.98, 0.96], [2.42, 10.25, 4.55], [8.93, 5.74, 4.88], [2.99, 6.17, 5.37], [3.0, 2.62, 7.51], [10.98, 8.87, 6.6], [0.09, 10.45, 11.72], [3.01, 13.23, 3.04], [8.16, 8.52, 2.12], [9.37, 5.23, 9.21], [5.62, 13.05, 6.91], [0.69, 8.78, 8.06], [5.58, 4.1, 3.97], [12.87, 14.1, 4.95], [7.58, 1.56, 8.45], [12.87, 13.04, 9.19], [1.56, 13.92, 13.67], [9.12, 7.36, 12.7], [1.97, 12.02, 6.75], [1.68, 10.31, 0.86], [7.81, 3.32, 11.77], [13.81, 6.21, 5.14], [5.31, 6.82, 11.92], [4.8, 0.99, 1.8], [7.78, 1.07, 4.29], [10.33, 0.16, 12.18], [9.87, 10.8, 10.12], [11.65, 4.88, 1.75], [13.57, 4.33, 9.02], [4.01, 8.05, 1.91], [0.11, 1.57, 7.32], [13.36, 9.93, 3.62], [6.7, 10.03, 5.84], [11.57, 4.39, 12.62], [4.51, 9.91, 9.68], [6.86, 5.05, 0.78], [5.07, 10.39, 13.78], [12.2, 8.07, 10.22], [12.6, 8.14, 14.75], [12.79, 12.37, 0.48], [9.62, 12.83, 6.9], [2.68, 5.83, 9.17], [3.51, 2.42, 11.44], [10.31, 12.84, 2.83], [10.8, 3.06, 5.7], [9.23, 10.7, 14.07], [0.53, 6.21, 12.7], [1.02, 6.4, 1.96], [6.38, 12.34, 2.26], [6.7, 13.03, 11.09], [13.0, 1.33, 0.43], [1.65, 2.45, 4.04], [6.38, 6.54, 7.85], [14.35, 1.7, 11.47]]}}, "density": {"method": "The volume that VASP's r²SCAN+rVV10 gave after the learned potential's quench.", "known_error": "It was about 4% under the measured density in 32 chalcogenide glasses and films.", "g_per_cm3": 5.33}, "thermal_conductivity": {"method": "Calculated by the harmonic theory of Allen and Feldman, in r²SCAN+rVV10 without spin, by our plane-wave PAW DFT code. That relaxed the cell's atoms again at its volume, to 0.003 eV/Å, and found its force constants by perturbation theory, at 300 eV and Γ. They were interpolated to 4×4×4 wavevectors, with the long-ranged forces of the Born charges. A mode's diffusivity sums its couplings to the others by the heat flux, and we gave that sum's delta function a Gaussian's standard deviation of 0.31 meV, which is four spacings of the lower half of the modes. The modes have Bose–Einstein statistics, and the structure is frozen at every temperature. Anharmonicity, the long free paths of sound waves, any electrons' heat and a film's interfaces are left out.", "known_error": "It usually reads low, and it failed its check on changes. For about 35 chalcogenide glasses and films at room temperature, it gave a median of about 0.75 of the measured value, and 0.6 to 1.15 for eight in ten. Most bulk selenides read about 0.7, as did Ge₂Sb₂Te₅, the best-measured film, while one laboratory's films and two Te-rich glasses mostly read high. It followed the changes among bulk Ge–Ga–Se glasses, but among like tellurides it did worse than assuming none. Other temperatures are unchecked, and many such glasses soften or crystallise below 600 K.", "cautions": ["Some of these results are doubtful; see the notes after them."], "at_300_k_w_per_m_k": 0.149, "along_x_y_and_z_at_300_k_w_per_m_k": [0.14, 0.154, 0.154], "by_temperature_w_per_m_k": {"100 K": 0.14, "150 K": 0.145, "200 K": 0.147, "250 K": 0.148, "300 K": 0.149, "400 K": 0.15, "500 K": 0.15, "600 K": 0.15}, "notes_on_the_results": {"cautions": ["In this cell, some interpolated modes away from Γ are imaginary, and are left out."]}}, "dielectric_response": {"method": "Perturbation theory in r²SCAN+rVV10 by our DFT code, on one shifted k-point, with the ions' part from the harmonic modes at Γ. One soft mode can dominate that part in a cell.", "known_error": "These weren't checked against measurements, and defect levels in a quenched cell's gap can inflate them. In 99 chalcogenide cells the electronic constant was a median 6% above that of a method in VASP, and the static one 9%. In this cell, the program warned that the k-points may be too few for this response.", "electronic_dielectric_constant": 16.8, "static_dielectric_constant": 30.2, "mean_born_charges_e": {"Ge": 1.95, "Te": -1.53}}, "notes_on_the_results": {"remarks": ["4 of the 6 melts showed Bragg peaks at first, and ended amorphous only when cooled again, faster."]}, "run_times": ["r²SCAN+rVV10 relaxation, perturbation theory with a field and Allen–Feldman sums in our DFT code (100 atoms): 1,362 s on 16 vCPUs (AMD EPYC)."]}